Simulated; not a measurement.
{"formula": "Ag2HgSiS4", "space_group": "Pmn2_1", "property": "surface energy and band edges", "of": {"face": "(1 2 0)", "termination": "Ag, with S at 0.12 Å, Hg (out of HgS) at 0.48 Å, S (out of HgS) at 0.64 Å and S at 1.56 Å beneath it as cut"}, "method": {"name": "r²SCAN on a slab, with HSE06 for the band edges that are marked so", "program": "dft", "known_error": "In our tests on ten faces, ionisation energies were on average 0.4 eV off in HSE06 and 0.8 in r²SCAN, and up to 1.1 and 1.7 too low (MgO), and seven faces' affinities 0.3 and 0.4 eV off on average, and up to 0.9 and 1.2; the surface energy is untested."}, "notes": ["The cut isn't flat, but goes round some atoms.", "The cut breaks 7.1 Ag–S (2.55 to 2.56 Å) and 1.8 Hg–S (2.61 Å) bonds per nm², for the two new faces together.", "The slab is bare and stoichiometric. A learned potential (PET-OMat) chose its cut and starting positions, from which r²SCAN relaxed it, with its middle held. A reconstruction may have been missed.", "The values leave out spin–orbit coupling.", "The remaining notes are on the crystal's structure and ground state.", "r²SCAN puts Cu's and Ag's filled d levels too high, so such a compound's gap is typically 0.6 to 1.1 eV too narrow, and can close."], "values": {"surface_energy_J_per_m2": 0.22, "ionisation_energy_eV": 5.49, "electron_affinity_eV": 4.55, "ionisation_energy_hse06_eV": 5.95, "electron_affinity_hse06_eV": 4.29, "gap_at_face_eV": 0.94, "tensile_surface_stress_averaged_over_directions_N_per_m": 0.1, "outer_atoms_move_out_from_slab_middle_A": {"Ag": -0.54}}, "structure": {"cell": {"a": 7.665, "b": 7.04, "c": 6.636}, "sites": [["Ag", "4b", 0.2412, 0.1707, 0], ["Hg", "2a", 0, 0.3673, 0.4858], ["Si", "2a", 0, 0.6756, 0.9825], ["S", "2a", 0, 0.3913, 0.8726], ["S", "2a", 0, 0.6852, 0.3037], ["S", "4b", 0.2252, 0.827, 0.8778]], "relaxed_in": "r²SCAN", "starting_structure": "a guess, made by putting other elements into another crystal's structure, and relaxing or resizing it with learned potentials", "slab": {"atoms": 96, "thickness_A": 19.2, "surface_cell": {"a": 6.64, "b": 16.87, "gamma": 90.0}}}, "ground_state": {"method": "r²SCAN", "program": "dft", "energy_above_hull_meV_per_atom": 0, "magnetic_order": "none"}, "run_times": {"this_property": ["The learned potential PET-OMat, first guess at the structure, which DFT may not use (16 atoms): 9 s on 4 vCPUs (AMD EPYC).", "The learned potential PET-OMat, screening and relaxations of candidate slabs, 3 runs (at most 128 atoms): from 55 s (1 face) to 11 min (14 faces) on 16 vCPUs, summing to 13 min.", "r²SCAN relaxation in a fixed cell, 6 runs (cell with vacuum): from 25 s (32 atoms, 12 k-points, 5 steps) to 1.8 min (96 atoms, 8 k-points, 6 steps) on 16 vCPUs (AMD EPYC), summing to 5.9 min.", "r²SCAN single point, 7 runs (cell with vacuum): from 17 s (32 atoms, 15 k-points) to 79 s (96 atoms, 10 k-points) on 16 vCPUs (AMD EPYC), summing to 4.2 min.", "r²SCAN single point, 5 runs: from 23 s (16 atoms, 100 k-points) to 31 s (16 atoms, 110 k-points) on 4 vCPUs (AMD EPYC), summing to 2.2 min.", "r²SCAN single point with band energies, 3 runs (cell with vacuum): from 64 s (48 atoms, 15 k-points, bands at 14 k-points) to 3.1 min (96 atoms, 10 k-points, bands at 14 k-points) on 16 vCPUs (AMD EPYC), summing to 5.4 min.", "r²SCAN single point with band energies (16 atoms, 54 k-points, bands at 1 k-point): 20 s on 4 vCPUs (AMD EPYC).", "HSE06 single point, 4 runs: from 31 s (16 atoms, 54 k-points) to 2.9 min (64 atoms, 3 k-points, cell with vacuum) on 16 vCPUs (AMD EPYC), summing to 6.2 min.", "Together these used 9.5 vCPU-hours.", "These runs were for 3 cuts of its faces together."]}}